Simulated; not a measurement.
{"formula": "ScNiSb", "space_group": "F-43m", "property": "point defect", "of": {"defect": "Ge on Sb's site"}, "method": {"name": "HSE06 supercell at one k-point, with the atoms held where r²SCAN left them after a search in PBEsol, and corrected for its size", "program": "VASP 6.6.1, with our DFT code for the band gap and the permittivities, and pydefect 0.10.1 for the correction", "known_error": "Only two deep acceptors' levels were checked, which were 0.06 and 0.13 eV deeper than measured."}, "notes": ["Charges from +1 to −1 were calculated, in a supercell of 48 atoms whose images lie 10.5 Å apart. There, at one mean-value k-point, away from Γ, VASP relaxed eight defect structures with PBEsol, and then, with r²SCAN, the best at each charge that the defect held. A relaxation stops, often at its first step in the second functional, once it is predicted to gain under 4 meV more in the first or 8 meV in the second, and that gain is counted. One that runs out of steps may have up to 50 meV left. The size correction (after Kumagai and Oba) uses a static permittivity of 21.", "This method can miss carriers that trap themselves on low-spin Co in its oxides, so it may miss one on Ni here, and a shallow level may in truth be deep.", "Only the nearest neighbours are listed, so longer bonds may be left out.", "A shallow level's depth isn't the hybrid's own, since the model takes its mass and permittivity from the study in r²SCAN."], "caution": "Some of these results are doubtful; see the notes after them.", "structure": {"cell": {"a": 6.077}, "sites": [["Sc", "4a", 0, 0, 0], ["Ni", "4c", 0.25, 0.25, 0.25], ["Sb", "4b", 0.5, 0.5, 0.5]], "relaxed_in": "r²SCAN", "starting_structure": "a calculated one from the Materials Project"}, "values": {"host_band_gap_eV": 0.39, "stable_charges": [0, -1], "transition_levels": [{"charges": "0/-1", "above_valence_band_eV": 0.02, "below_conduction_band_eV": 0.37, "kind": "shallow acceptor"}]}, "ground_state": {"method": "r²SCAN", "program": "our DFT code", "energy_above_hull_meV_per_atom": 0, "magnetic_order": "none"}, "notes_on_the_results": {"notes": ["VASP then ran HSE06 on two of the defect's structures and on the perfect cell, with the atoms held. Those are the states that were stable in r²SCAN or might become so, and the hybrid hasn't tested any other charge. The valence-band top is the perfect cell's highest level, moved by r²SCAN's step from its k-point to the true top, and the gap of 0.4 eV is HSE06's by our DFT code. These values leave out spin–orbit coupling, which narrows the ground state's gap by 0.03 eV.", "As the Fermi level rises through the gap, the defect's charge goes from 0 to −1. (0/−1) is shallow: no deeper state of its hole was found, and a hydrogen-like model with a calculated band mass of 0.69 free-electron masses binds it by roughly 0.022 eV. No positive state was found to be stable in the gap.", "Counting from the valence-band top, the study from r²SCAN's energies, in the same gap, has (0/−1) shallow, about 0.022 eV from the valence-band top by a hydrogen-like model.", "At a charge of −1, it has 4 Ni at 2.60 Å and 6 Sc at 2.96 Å, where Sb had 4 Ni at 2.63 Å and 6 Sc at 3.04 Å.", "In HSE06 some of the charge is in a band at a charge of 0, so that state is left out.", "These further numbers aren't settled. A state at a charge of 0 isn't counted, since some of the charge is in a band. If it is counted, then by HSE06's own states, at 0 and −1, (0/−1) lies 0.18 eV inside the valence band. The energy of so spread a hole depends on the cell. At its one k-point, the perfect crystal's highest filled level lies 0.47 eV below the valence-band top, and the hole gains up to 0.15 eV by exchange with itself.", "The remaining notes are on the crystal's structure and ground state.", "Without spin–orbit coupling, a narrow gap in r²SCAN of a compound of Sb, Te, Hg or Tl can be too wide as well as too narrow."]}, "run_times": {"this_property": ["Our DFT code, r²SCAN single point (3 atoms, 6×6×6 k-mesh): 3 s on 4 vCPUs (Intel Xeon Platinum 8488C).", "Our DFT code, HSE06 single point with band energies (3 atoms, 7×7×7 k-mesh, bands at 2 k-points): 16 s on 16 vCPUs (AMD EPYC).", "Our DFT code, r²SCAN single point with band energies (3 atoms, 7×7×7 k-mesh, bands at 4 k-points): 9 s on 4 vCPUs (AMD EPYC).", "Our DFT code, r²SCAN DFPT Γ-point phonons, permittivity and Born charges with their ground state (3 atoms, 7×7×7 k-mesh, further k-points of its own for the field's response): 14 s on 4 vCPUs (AMD EPYC).", "pydefect, finite-size charge corrections, 8 runs: 1 to 3 s each on 4 vCPUs, summing to 15 s.", "Its runs, timed or not, include those on the perfect crystal, and the semilocal search for the defect's structures."]}}